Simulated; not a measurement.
{"formula": "ZrNb(PO4)3", "space_group": "R3c", "property": "spontaneous polarisation and its reversal", "method": {"name": "r²SCAN, by the Berry phase along a path from a relaxed non-polar structure, at 0 K", "program": "The DFT code, with our own scripts for that structure, the path, the branch and the barrier", "known_error": "The error of these figures isn't known, since our tests against measurement counted no such run."}, "notes": ["Of four far references that were found, DFT was given only the two that a learned potential, PET-OMat, chose after relaxing each itself. No value here is the potential's.", "References were sought only in the crystal's primitive cell. An antipolar order that needs a larger cell wasn't tried, and could lie far lower, even below the crystal.", "The search can miss a real ferroelectric, as in our tests it did NaNO₂, which reverses by turning its groups.", "The remaining notes are on the crystal's structure and ground state.", "In a wide-gap oxide of Ti, V, Nb, Ta, Mo or W, the gap in r²SCAN is typically 0 to 15% below the measured edge of absorption, by our tests."], "caution": "Some of these results are doubtful; see the notes after them.", "structure": {"cell": {"a": 8.811, "c": 22.519}, "sites": [["Zr", "6a", 0, 0, -0.0022], ["Nb", "6a", 0, 0, 0.2159], ["P", "18b", 0.0584, 0.3805, 0.2749], ["O", "18b", 0.0201, 0.1954, 0.5537], ["O", "18b", 0.0463, 0.2002, 0.2653], ["O", "18b", 0.1418, 0.458, 0.6182], ["O", "18b", 0.1755, 0.4663, 0.3299]], "relaxed_in": "r²SCAN", "starting_structure": "a calculated one from the Materials Project"}, "values": {"spontaneous_polarisation_μC_per_cm2": null, "switching_barrier_upper_bound_meV_per_atom": null, "polar_well_depth_upper_bound_meV_per_atom": null, "ideal_switching_field_upper_bound_MV_per_cm": null}, "ground_state": {"method": "r²SCAN", "program": "dft", "energy_above_hull_meV_per_atom": 0, "magnetic_order": "none"}, "notes_on_the_results": {"notes": ["This run failed a check, so its figures are only in these notes, as calculated, and aren't given as values. The route that was found is so long and so high that it says little of the crystal's own polarisation.", "The polarisation came out as 85.0 μC/cm², along +c. The polarisation is the change from the reference, a non-polar structure halfway to the reversed crystal, on the one branch that the Berry phase follows over 11 points of a path from there to the crystal, which are interpolated and not relaxed. It is the charge that this route carries, and one that moves other atoms, or turns whole molecules, can give another size or the opposite sign.", "Relaxed with its symmetry held, the reference has space group R-3c, and came out 145 meV per atom above the crystal.", "With its own axes and origin, it has a = 8.891 Å and c = 20.896 Å, with Zr at 6b (0, 0, 0), Nb at 6a (0, 0, 0.25), P at 18e (0.3021, 0, 0.25), O at 36f (0.0111, 0.1951, 0.9409) and O at 36f (0.0511, 0.2078, 0.3022).", "From the reference to the crystal, the crystal's sites move along the polarisation by Zr +0.32, Nb −0.40, P +0.93, O1 +0.25, O2 −0.46, O3 +0.61 and O4 −0.41 Å, measured from the mean of the O atoms. The largest shift in any direction is 1.12 Å, of P.", "Barrier to reversal: at most 1290 meV per atom, at 48% of the way from the crystal to the reference. The points between the two are interpolated and not relaxed, so the hump may be far smaller or absent on a better path, and another route could be easier. Without the hump, the barrier would be the reference's own height.", "Ideal switching field: at most 772 MV/cm, from the path's steepest slope of the energy against the polarisation, with the whole crystal turning over at once. Real crystals switch at far lower fields, by moving the walls between domains, if they don't break down first.", "The path has a gap at every point that was calculated, and the reference's is 3.25 eV.", "Another reference, in space group R-3c, lies 1368 meV per atom above the crystal. It gives no polarisation, since it has no gap, or one under 0.15 eV, in r²SCAN (whose gaps are usually too narrow).", "The search found only far references, which take a large shear, or a shift of over 1.2 Å for some atom or 0.56 Å as a root mean square. A real crystal may well not switch by so long a route.", "A path with a barrier of over 300 meV per atom doesn't show that a field could reverse the crystal."]}, "run_times": {"this_property": ["The learned potential PET-OMat, screening of polarisation-switching paths (34 atoms, 4 paths): 32 s on 4 vCPUs (AMD EPYC).", "r²SCAN relaxation, 5 runs (34 atoms): from 12 s (25 k-points, 8 steps) to 27 s (175 k-points, 2 steps) on 16 vCPUs, summing to 91 s.", "r²SCAN single point (34 atoms, 108 k-points): 15 s on 16 vCPUs (Intel Xeon).", "r²SCAN single point with band energies, 3 runs (34 atoms): from 11 s (3×3×3 k-mesh, bands at 35 k-points) to 19 s (3×3×3 k-mesh, bands at 19 k-points) on 16 vCPUs, summing to 48 s.", "r²SCAN single point with Berry-phase polarisation, 11 runs (34 atoms, 3×3×3 k-mesh): 34 to 44 s each on 4 vCPUs (Intel Xeon), summing to 7.1 min.", "Together these used 72 vCPU-minutes."]}}